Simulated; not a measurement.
{"material": "amorphous La₁O₁.₂₉N₀.₁₄ on monolayer MoS₂", "family": "amorphous insulators on monolayer channels", "design": {"channel": "MoS2", "host": "La", "guest": null, "share": 0.2, "nitrogen": 0.1}, "what": "one periodic stack of partly crystallised La₁O₁.₂₉N₀.₁₄ and monolayer MoS₂, with two interfaces", "formula": "La40Mo12H8N6O55S24", "method": "A stack is periodic, with one perfect trigonal prismatic sheet of 12 formula units between the two faces of a film of the insulator. The film was melted and quenched alone by the learned potential PET-MAD, with every mass set to 25 u, and four hydrogens on each face, which extra anions balance (two H₂O in an oxide). Restraints kept it within 21 Å, the anions apart, and each hydrogen on an anion near its face. That potential, with D3's dispersion, laid the sheet on the film and set the stack's height. Then r²SCAN+rVV10 relaxed its atoms for up to about eight steps at Γ, and r²SCAN at one other k-point lined up the sheet and the film's middle by the potentials at their atoms. The insulator's edges are medians over 6 cells of the glass alone, which PET-MAD quenched and r²SCAN relaxed. They are from PBE0 with 1/ε∞ of exact exchange, in one snapshot of PET-MAD's zero-point and 300 K vibrations. The sheet is cut from the 2H crystal, as r²SCAN+rVV10 relaxes that. Its edges are the free sheet's in HSE06, each moved as spin–orbit coupling moves r²SCAN's. The code is our DFT code, but for the crystal, the spin–orbit shifts and the glass's ε∞, which are VASP's.", "check_against_measurements": {"summary": "This method failed its check, against 20 barriers for holes by photoemission on MoS₂ and WS₂ of one or more layers. A change of insulator was 1.31 eV off (root mean square), where 0.5 was allowed and predicting no change gives 1.28. The values were 1.0 eV off, and the worst, one each of TiO₂ and ZnO, 2.5 eV. Three changes of channel on silica were 0.95 eV off, against 0.57. Six conduction edges by internal photoemission were from 0.4 eV too low to 1.4 eV too high. These figures are from before hydrogen was tethered to the anions in the melt. The channel's gap, which the barrier for electrons subtracts, is unchecked, as are the density, the permittivity and the bonds.", "properties": {}}, "caveats": ["The barriers rest on the dipoles of the film's faces, which the potential and the assumed amount of hydrogen set, and the standard errors leave that out. The potential feels no long-range field, and nothing keeps a film unpolarised. So a stack's barriers are for the film's middle, between faces whose own can differ by 2 eV. An insulator that is grown on a sheet may meet it quite differently, and its screening of the sheet's gap isn't included.", "A stack has a gap if r²SCAN gives it over 0.3 eV at its one k-point. The others are averaged in, and the mean is unsound if they are the majority.", "By our own rule, a cell is partly crystallised if its cations' strongest Bragg peak is over half a perfect crystal's. Glassy ones have 0.15 to 0.4 of it, and some lie between.", "The hybrid's gaps of these glasses can miss those of real films by about 2 eV either way. Silica's is 9.9 eV against a measured 8.9 (Afanas'ev and Stesmans, 2000).", "The quick quench leaves defects in some films, such as molecules of water, or silicon with under four anions."], "this_stack": {"electron_barrier_ev": null, "hole_barrier_ev": null, "r2scan_gap_at_one_k_point_ev": 0.061}, "mean_of_all_stacks": {"electron_barrier_ev": null, "hole_barrier_ev": null, "percent_with_a_gap": 0.0}, "partly_crystallised": true, "strongest_bragg_peak_of_the_cations": 0.63, "closest_pair_across_without_hydrogen": {"atoms": "S–O", "angstrom": 2.98}, "hydrogens_on_no_anion": 0, "oxygens_with_two_or_more_hydrogens": 0, "quench_ps": 15.6, "structure_from_learned_potential": {"lattice_angstrom": [[11.0, 0.0, 0.0], [-5.5, 9.526, 0.0], [0.0, 0.0, 25.208]], "sites_fractional": [["Mo", 0.1576, 0.7, 0.0568], ["S", 0.8222, 0.3634, 0.9956], ["S", 0.8248, 0.3622, 0.1196], ["Mo", 0.3236, 0.0294, 0.0578], ["S", 0.989, 0.6979, 0.9959], ["S", 0.9939, 0.7008, 0.1188], ["Mo", 0.1562, 0.1948, 0.0565], ["S", 0.8239, 0.8634, 0.996], ["S", 0.8239, 0.8649, 0.1199], ["Mo", 0.3233, 0.5305, 0.0554], ["S", 0.9893, 0.1951, 0.9949], ["S", 0.9905, 0.196, 0.1184], ["Mo", 0.491, 0.8647, 0.0568], ["S", 0.1545, 0.5308, 0.9952], ["S", 0.1579, 0.5344, 0.1159], ["Mo", 0.4913, 0.3626, 0.0578], ["S", 0.1568, 0.0283, 0.9956], ["S", 0.1578, 0.0315, 0.1195], ["Mo", 0.6578, 0.6982, 0.0581], ["S", 0.3246, 0.3617, 0.995], ["S", 0.3217, 0.364, 0.1176], ["Mo", 0.8229, 0.0292, 0.0574], ["S", 0.4924, 0.6976, 0.9947], ["S", 0.487, 0.6966, 0.1172], ["Mo", 0.6577, 0.1954, 0.0578], ["S", 0.3243, 0.8648, 0.9957], ["S", 0.3247, 0.8637, 0.1193], ["Mo", 0.8249, 0.5303, 0.0584], ["S", 0.4908, 0.195, 0.9966], ["S", 0.491, 0.195, 0.1193], ["Mo", 0.9906, 0.8648, 0.0579], ["S", 0.6593, 0.5323, 0.9976], ["S", 0.6568, 0.5304, 0.12], ["Mo", 0.989, 0.3626, 0.0567], ["S", 0.658, 0.0306, 0.9955], ["S", 0.6574, 0.0291, 0.1194], ["La", 0.382, 0.4537, 0.6038], ["La", 0.9752, 0.1957, 0.3728], ["La", 0.4732, 0.1, 0.4997], ["O", 0.2893, 0.7491, 0.7968], ["La", 0.5695, 0.4923, 0.7356], ["La", 0.1601, 0.2174, 0.4955], ["La", 0.6222, 0.5208, 0.4943], ["La", 0.0002, 0.3544, 0.8602], ["O", 0.7895, 0.9564, 0.8017], ["O", 0.2877, 0.7883, 0.4247], ["O", 0.168, 0.0229, 0.7008], ["La", 0.3471, 0.6612, 0.5014], ["O", 0.8726, 0.56, 0.2286], ["O", 0.5209, 0.0309, 0.7599], ["O", 0.5086, 0.8991, 0.53], ["O", 0.924, 0.1469, 0.5181], ["La", 0.3745, 0.4449, 0.3895], ["La", 0.5661, 0.2158, 0.8199], ["O", 0.4657, 0.7712, 0.7113], ["O", 0.2152, 0.0143, 0.4985], ["La", 0.4593, 0.0899, 0.2705], ["N", 0.0256, 0.7963, 0.5863], ["O", 0.6956, 0.1932, 0.462], ["O", 0.0248, 0.7887, 0.374], ["N", 0.5827, 0.4056, 0.8833], ["O", 0.7706, 0.1928, 0.832], ["La", 0.7766, 0.7496, 0.3845], ["O", 0.1412, 0.405, 0.2194], ["La", 0.3174, 0.6106, 0.2711], ["La", 0.279, 0.8982, 0.7306], ["O", 0.12, 0.6554, 0.7035], ["O", 0.5511, 0.7157, 0.4456], ["O", 0.4341, 0.6522, 0.3456], ["O", 0.4676, 0.5991, 0.7977], ["O", 0.1096, 0.6151, 0.2982], ["O", 0.3258, 0.4191, 0.6967], ["O", 0.3533, 0.44, 0.5036], ["La", 0.1947, 0.2237, 0.7454], ["O", 0.5487, 0.657, 0.2341], ["O", 0.5835, 0.4751, 0.6463], ["O", 0.1599, 0.1647, 0.4049], ["O", 0.0702, 0.8227, 0.7913], ["La", 0.7326, 0.9207, 0.2711], ["La", 0.5107, 0.8735, 0.3805], ["La", 0.9281, 0.1562, 0.6157], ["O", 0.589, 0.651, 0.5591], ["O", 0.611, 0.5027, 0.3564], ["O", 0.1584, 0.2806, 0.8309], ["La", 0.7834, 0.7028, 0.6139], ["O", 0.3154, 0.8913, 0.6374], ["O", 0.5079, 0.9021, 0.2825], ["O", 0.4735, 0.191, 0.5789], ["O", 0.772, 0.9153, 0.5996], ["La", 0.5335, 0.8506, 0.8026], ["O", 0.8601, 0.5144, 0.4397], ["La", 0.0745, 0.5804, 0.3935], ["O", 0.0952, 0.3952, 0.4397], ["La", 0.1817, 0.7337, 0.8727], ["La", 0.1072, 0.6345, 0.6116], ["La", 0.5203, 0.8776, 0.6294], ["O", 0.6729, 0.3068, 0.2842], ["O", 0.6991, 0.1182, 0.6494], ["La", 0.6453, 0.5091, 0.2655], ["O", 0.0143, 0.3967, 0.7652], ["O", 0.4103, 0.2915, 0.7864], ["La", 0.2389, 0.0092, 0.3883], ["O", 0.4734, 0.082, 0.3625], ["N", 0.7611, 0.9492, 0.3634], ["La", 0.1738, 0.2138, 0.2571], ["O", 0.8151, 0.7584, 0.2894], ["O", 0.4256, 0.3011, 0.2326], ["La", 0.9053, 0.3692, 0.5044], ["O", 0.4932, 0.2987, 0.4478], ["La", 0.9387, 0.9009, 0.7487], ["O", 0.2304, 0.5512, 0.8787], ["La", 0.0291, 0.7685, 0.4952], ["O", 0.7611, 0.5, 0.5566], ["O", 0.8244, 0.7715, 0.4781], ["O", 0.4418, 0.9623, 0.8708], ["N", 0.222, 0.0199, 0.2929], ["La", 0.9185, 0.3735, 0.2639], ["La", 0.2175, 0.0234, 0.6055], ["La", 0.6794, 0.3235, 0.6284], ["O", 0.9707, 0.5469, 0.8527], ["La", 0.3706, 0.4433, 0.8644], ["O", 0.1742, 0.2187, 0.5911], ["O", 0.9269, 0.3748, 0.6003], ["La", 0.794, 0.1866, 0.7396], ["O", 0.9277, 0.1513, 0.2756], ["O", 0.1066, 0.6102, 0.5163], ["O", 0.8036, 0.6923, 0.7138], ["La", 0.6729, 0.3177, 0.3869], ["La", 0.2599, 0.5677, 0.7399], ["La", 0.7209, 0.9042, 0.508], ["O", 0.9592, 0.116, 0.707], ["O", 0.3177, 0.627, 0.5974], ["O", 0.9024, 0.3579, 0.3519], ["La", 0.9302, 0.5659, 0.7633], ["N", 0.2216, 0.3751, 0.3195], ["La", 0.0397, 0.7854, 0.2809], ["N", 0.7083, 0.3643, 0.7375], ["H", 0.547, 0.6612, 0.1958], ["H", 0.8818, 0.5751, 0.1907], ["H", 0.432, 0.3029, 0.1944], ["H", 0.1354, 0.4104, 0.1814], ["H", 0.5688, 0.3609, 0.9198], ["H", 0.6823, 0.4892, 0.8858], ["H", 0.8108, 0.0337, 0.8259], ["H", 0.4799, 0.9843, 0.9062]]}, "structure_after_r2scan": {"lattice_angstrom": [[11.0, 0.0, 0.0], [-5.5, 9.526, 0.0], [0.0, 0.0, 25.208]], "sites_fractional": [["Mo", 0.1344, 0.7294, 0.0537], ["S", 0.8044, 0.3976, 0.9904], ["S", 0.8007, 0.3935, 0.1138], ["Mo", 0.2996, 0.0616, 0.0527], ["S", 0.9688, 0.7308, 0.9913], ["S", 0.968, 0.7301, 0.1148], ["Mo", 0.1359, 0.2288, 0.053], ["S", 0.801, 0.8947, 0.9916], ["S", 0.8017, 0.8969, 0.1159], ["Mo", 0.3021, 0.5636, 0.0531], ["S", 0.9688, 0.2285, 0.9913], ["S", 0.9679, 0.2282, 0.1145], ["Mo", 0.4681, 0.8957, 0.053], ["S", 0.1355, 0.5633, 0.9918], ["S", 0.1345, 0.5633, 0.1148], ["Mo", 0.4702, 0.3971, 0.052], ["S", 0.1335, 0.062, 0.991], ["S", 0.136, 0.0638, 0.1156], ["Mo", 0.6349, 0.7295, 0.0542], ["S", 0.3016, 0.3971, 0.9913], ["S", 0.3044, 0.3961, 0.1143], ["Mo", 0.8013, 0.0616, 0.053], ["S", 0.4688, 0.729, 0.9913], ["S", 0.4668, 0.7301, 0.115], ["Mo", 0.6365, 0.2292, 0.0513], ["S", 0.3002, 0.8948, 0.9916], ["S", 0.3019, 0.8969, 0.1152], ["Mo", 0.8019, 0.5623, 0.0527], ["S", 0.4662, 0.2276, 0.9902], ["S", 0.4702, 0.2284, 0.1119], ["Mo", 0.9683, 0.8974, 0.0536], ["S", 0.6365, 0.5656, 0.9911], ["S", 0.6354, 0.5606, 0.1149], ["Mo", 0.9685, 0.3959, 0.0529], ["S", 0.6356, 0.0609, 0.9907], ["S", 0.6349, 0.0635, 0.1145], ["La", 0.3928, 0.4381, 0.606], ["La", 0.9453, 0.1743, 0.3857], ["La", 0.4731, 0.0744, 0.496], ["O", 0.2987, 0.7277, 0.8001], ["La", 0.5811, 0.4824, 0.7369], ["La", 0.1746, 0.2047, 0.4961], ["La", 0.6251, 0.5059, 0.4942], ["La", 0.0093, 0.3351, 0.8608], ["O", 0.8022, 0.9441, 0.8026], ["O", 0.2934, 0.8221, 0.4344], ["O", 0.1834, 0.0118, 0.7048], ["La", 0.3542, 0.6443, 0.5048], ["O", 0.8548, 0.5474, 0.228], ["O", 0.5308, 0.0212, 0.7632], ["O", 0.5173, 0.8835, 0.5297], ["O", 0.9375, 0.1406, 0.5126], ["La", 0.3668, 0.4443, 0.3939], ["La", 0.5748, 0.1989, 0.8231], ["O", 0.4784, 0.7631, 0.7143], ["O", 0.2197, 0.0112, 0.501], ["La", 0.4634, 0.0786, 0.2727], ["N", 0.0371, 0.7843, 0.5875], ["O", 0.7057, 0.1705, 0.4546], ["O", 0.032, 0.7806, 0.3726], ["N", 0.613, 0.41, 0.8866], ["O", 0.7765, 0.1697, 0.8357], ["La", 0.7835, 0.7333, 0.3883], ["O", 0.1357, 0.4014, 0.2197], ["La", 0.3239, 0.6103, 0.2719], ["La", 0.2893, 0.8809, 0.7324], ["O", 0.1259, 0.636, 0.7059], ["O", 0.5521, 0.6891, 0.4432], ["O", 0.3567, 0.6427, 0.3598], ["O", 0.4809, 0.5875, 0.8012], ["O", 0.1032, 0.6017, 0.2952], ["O", 0.3428, 0.4062, 0.6996], ["O", 0.3634, 0.4276, 0.5078], ["La", 0.2045, 0.2105, 0.7477], ["O", 0.5546, 0.6606, 0.2316], ["O", 0.5975, 0.4605, 0.647], ["O", 0.1544, 0.1633, 0.3997], ["O", 0.0789, 0.8015, 0.7945], ["La", 0.7431, 0.9173, 0.2769], ["La", 0.5094, 0.8712, 0.3854], ["La", 0.9401, 0.1452, 0.6145], ["O", 0.5947, 0.6389, 0.5607], ["O", 0.6113, 0.4994, 0.3615], ["O", 0.1684, 0.2616, 0.8346], ["La", 0.7925, 0.6906, 0.6125], ["O", 0.3223, 0.8723, 0.6402], ["O", 0.5142, 0.8887, 0.2866], ["O", 0.4822, 0.1621, 0.5788], ["O", 0.7829, 0.9069, 0.5984], ["La", 0.5446, 0.8362, 0.8051], ["O", 0.8644, 0.508, 0.441], ["La", 0.1005, 0.5847, 0.392], ["O", 0.1303, 0.4097, 0.4362], ["La", 0.19, 0.7179, 0.8742], ["La", 0.1164, 0.6213, 0.6133], ["La", 0.5314, 0.8654, 0.6296], ["O", 0.6699, 0.3014, 0.2886], ["O", 0.7115, 0.1054, 0.6521], ["La", 0.6214, 0.4925, 0.2704], ["O", 0.0243, 0.3785, 0.7683], ["O", 0.4244, 0.2849, 0.7918], ["La", 0.2399, 0.0056, 0.388], ["O", 0.4741, 0.0729, 0.3625], ["N", 0.757, 0.9336, 0.3677], ["La", 0.1801, 0.2065, 0.2628], ["O", 0.809, 0.7445, 0.2925], ["O", 0.4246, 0.2797, 0.2279], ["La", 0.91, 0.3677, 0.5044], ["O", 0.4917, 0.2773, 0.45], ["La", 0.9511, 0.8868, 0.7498], ["O", 0.2414, 0.5318, 0.8867], ["La", 0.0451, 0.7624, 0.4955], ["O", 0.7655, 0.4765, 0.5552], ["O", 0.8343, 0.7621, 0.4819], ["O", 0.4475, 0.9446, 0.8741], ["N", 0.2231, 0.0079, 0.2907], ["La", 0.916, 0.3684, 0.2677], ["La", 0.2315, 0.0125, 0.6076], ["La", 0.6861, 0.3051, 0.6266], ["O", 0.98, 0.5298, 0.8566], ["La", 0.3831, 0.4244, 0.8652], ["O", 0.1832, 0.2056, 0.5924], ["O", 0.9325, 0.3597, 0.5991], ["La", 0.8048, 0.1659, 0.7409], ["O", 0.9361, 0.1529, 0.2862], ["O", 0.1154, 0.597, 0.5172], ["O", 0.8151, 0.6788, 0.7147], ["La", 0.6765, 0.3125, 0.388], ["La", 0.2725, 0.5543, 0.7396], ["La", 0.7329, 0.8967, 0.5073], ["O", 0.971, 0.1015, 0.707], ["O", 0.3264, 0.6115, 0.6007], ["O", 0.912, 0.3567, 0.3555], ["La", 0.9401, 0.5496, 0.7661], ["N", 0.3002, 0.3983, 0.3075], ["La", 0.0332, 0.7721, 0.2805], ["N", 0.7185, 0.3497, 0.7433], ["H", 0.5575, 0.6712, 0.1936], ["H", 0.8619, 0.5669, 0.1906], ["H", 0.4359, 0.2727, 0.1902], ["H", 0.1353, 0.418, 0.1822], ["H", 0.6376, 0.3692, 0.9185], ["H", 0.7066, 0.4996, 0.8793], ["H", 0.8169, 0.0211, 0.8263], ["H", 0.4956, 0.9727, 0.9077]]}, "definitions": "The barrier for holes is the channel's valence edge less the insulator's, and that for electrons is the insulator's conduction edge less the channel's. By our own rule, the glass's valence edge passes over one filled level for every 20 anions, which in oxides usually puts it 0.2 to 0.7 eV under the highest, and with nitrogen can put it further. Its conduction edge passes over up to as many empty levels that are spread over fewer than ten atoms.", "notes_on_the_results": {"why_null": "Most of this design's stacks have no gap, so charge can cross their interfaces and pin the line-up. The mean barriers are left null, as are those of each stack with no gap."}, "run_times": ["r²SCAN and HSE06 on the channel in our DFT code, 2 runs (3 to 12 atoms): 8 to 30 s each on 16 vCPUs (AMD EPYC, Intel Xeon).", "melt, quench and vibrations of the glass with PET-MAD, 6 runs (90 atoms): 1,530 to 3,086 s each on 4 vCPUs (AMD EPYC).", "r²SCAN relaxation of the glass in our DFT code, 6 runs (90 atoms): 169 to 448 s each on 16 vCPUs (AMD EPYC, Intel Xeon).", "levels of the glass in our DFT code, once with HSE06 and twice with dielectric-dependent PBE0, 6 runs (90 atoms): 265 to 980 s each on 16 vCPUs (AMD EPYC, Intel Xeon).", "melt and quench of the film with PET-MAD, 16 runs (109 atoms): 1,573 to 3,059 s each on 4 vCPUs (AMD EPYC).", "relaxation of the sheet on the film with PET-MAD and D3, 16 runs (145 atoms): 234 to 602 s each on 4 vCPUs (AMD EPYC).", "r²SCAN+rVV10 relaxation of the stack in our DFT code, 16 runs (145 atoms): 86 to 331 s each on 16 vCPUs (AMD EPYC, Intel Xeon)."]}